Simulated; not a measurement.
{"formula": "WO(P2O7)", "space_group": "C2/m", "property": "surface energy and band edges", "of": {"face": "(2 0 1)", "termination": "O, with 2 O at 0.52 Å, P (out of OP) at 0.70 Å, half a plane of W at 1.25 Å, O (out of OP) at 1.91 Å, 2 O at 2.32 Å and O at 2.85 Å beneath it as cut"}, "method": {"name": "r²SCAN+rVV10 on a slab, with HSE06 for the band edges that are marked so", "program": "dft", "known_error": "In our tests on ten faces, ionisation energies were on average 0.4 eV off in HSE06 and 0.8 in r²SCAN, and up to 1.1 and 1.7 too low (MgO), and seven faces' affinities 0.3 and 0.4 eV off on average, and up to 0.9 and 1.2; the surface energy is untested."}, "notes": ["The cut parts groups that share a corner in the crystal, and leaves the bridging O on only one of them. Such a face may bond again in a way that wasn't found, and lie much lower.", "The band edges are the crystal's own, and leave out the face's states in the gap.", "Layers, chains or molecules can stay where the learned potential left them, with forces under the limit, so the outer atoms' moves are unsure.", "The cut isn't flat, but goes round some atoms.", "The cut breaks 3.4 P–O (1.59 Å) bonds per nm², for the two new faces together.", "The slab is bare and stoichiometric. A learned potential (PET-OMat) chose its cut and starting positions, from which r²SCAN+rVV10 relaxed it, with its middle held. A reconstruction may have been missed.", "The values leave out spin–orbit coupling.", "The remaining notes are on the crystal's structure and ground state.", "The gap in r²SCAN+rVV10 is typically 20 to 30% too narrow, by our tests."], "caution": "Some of these results are doubtful; see the notes after them.", "structure": {"cell": {"a": 15.392, "b": 5.148, "c": 6.901, "beta": 102.55}, "sites": [["W", "4i", 0.0996, 0, 0.2943], ["P", "4i", 0.3365, 0, 0.9531], ["P", "4i", 0.3406, 0, 0.3866], ["O", "4i", 0.0126, 0, 0.7554], ["O", "4i", 0.2424, 0, 0.3611], ["O", "4i", 0.24, 0, 0.8814], ["O", "4i", 0.3733, 0, 0.1872], ["O", "8j", 0.112, 0.2648, 0.1089], ["O", "8j", 0.1142, 0.2621, 0.5012]], "relaxed_in": "r²SCAN+rVV10", "starting_structure": "a calculated one from the Materials Project", "slab": {"atoms": 110, "thickness_A": 22.7, "surface_cell": {"a": 5.15, "b": 11.69, "gamma": 77.3}}}, "values": {"surface_energy_J_per_m2": 1.03, "ionisation_energy_eV": 7.88, "electron_affinity_eV": 5.35, "ionisation_energy_hse06_eV": 8.64, "electron_affinity_hse06_eV": 5.02, "gap_at_face_eV": 1.74, "empty_surface_states_below_conduction_bottom_eV": 0.79, "tensile_surface_stress_averaged_over_directions_N_per_m": -0.3, "outer_atoms_move_out_from_slab_middle_A": {"O": -0.01}}, "ground_state": {"method": "r²SCAN+rVV10", "program": "dft", "energy_above_hull_meV_per_atom": 0, "magnetic_order": "none"}, "notes_on_the_results": {"notes": ["Relaxing moves O atoms by up to 1.9 Å, so the values are of a face that has rearranged, and may no longer end as it was cut.", "Relaxed in a learned potential, the crystal itself gains a little by distorting, which may have lowered this surface energy by up to 0.07 J/m².", "The gap at the face isn't converged with thickness: a thinner slab's is at most 1.35 eV.", "The surface stress isn't converged with thickness: a thinner slab gives -0.5 N/m."]}, "run_times": {"this_property": ["The learned potential PET-OMat, first guess at the structure, which DFT may not use (22 atoms): 11 s on 4 vCPUs (Intel Xeon).", "The learned potential PET-OMat, screening and relaxations of candidate slabs, 5 runs: from 2.6 min (at most 128 atoms, 1 face) to 17 min (at most 128 atoms, 14 faces) on 16 vCPUs, summing to 34 min.", "r²SCAN+rVV10 relaxation in a fixed cell, 6 runs (cell with vacuum): from 46 s (66 atoms, 6 k-points, 9 steps) to 8.2 min (132 atoms, 21 k-points, 15 steps) on 16 vCPUs (AMD EPYC), summing to 16 min.", "r²SCAN+rVV10 single point, 7 runs: from 19 s (66 atoms, 9 k-points, cell with vacuum) to 4.6 min (132 atoms, 44 k-points, cell with vacuum) on 16 vCPUs (AMD EPYC), summing to 11 min.", "r²SCAN+rVV10 single point, 2 runs (22 atoms): 14 s (42 k-points) and 16 s (48 k-points) on 4 vCPUs (AMD EPYC).", "r²SCAN+rVV10 single point with band energies, 2 runs (bands at 18 k-points, cell with vacuum): 1.8 min (110 atoms, 8 k-points) and 6.2 min (132 atoms, 44 k-points) on 16 vCPUs (AMD EPYC).", "r²SCAN+rVV10 single point with band energies, 2 runs (22 atoms, bands at 1 k-point): 10 s (36 k-points) and 11 s (48 k-points) on 4 vCPUs (AMD EPYC).", "HSE06 single point with band energies (22 atoms, 48 k-points, bands at 2 k-points): 21 s on 16 vCPUs (AMD EPYC).", "HSE06 single point (66 atoms, 9 k-points, cell with vacuum): 2.1 min on 16 vCPUs (AMD EPYC).", "Together these used 19 vCPU-hours.", "These runs were for 3 cuts of its faces together."]}}